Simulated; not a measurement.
{"material": "AlN with Ca on 8.33% of the cation sites and Ta on 4.17% of the cation sites, stress-free", "wanted": "its permittivity, stiffness and piezoelectric constants", "series": ["AlN with 4 X on cation sites and 2 Ta on cation sites, in a cell of 48 formula units, stress-free: the element X changes", "AlN with 4 Ca on cation sites and 2 X on cation sites, in a cell of 48 formula units, stress-free: the element X changes", "AlN with 2n Ca on cation sites and n Ta on cation sites, in a cell of 48 formula units, stress-free: the number n changes"], "method": "Plane-wave PAW DFT in our DFT code, at 0 K, in a neutral periodic cell of 48 formula units, Al42Ca4Ta2N48, with a smooth cutoff centred at 570 eV (510 in HSE06). Structures were searched with the learned potential PET-MAD, and relaxed on the forces of r²SCAN+rVV10. The cations are in one fixed quasi-random arrangement. The cell's a and c are relaxed, and it keeps its hexagonal shape. Values in r²SCAN, PBEsol, LDA and HSE06 are each relaxed again in that functional, on its own lattice. Gaps are between the last filled and the first empty level on four k-points that include Γ, after a search for lower electronic states. Optical permittivities and Born charges are by perturbation theory, on k-points that our DFT code refines. The ions' harmonic response, the stiffness and the Berry phases are by finite differences on the k-point (¼, ¼, ¼), and in HSE06 on those four points.", "definitions": "Permittivities are relative and at fixed strain, stiffnesses are at fixed field, and piezoelectric constants are the proper ones. All are those of one domain, with no part from moving walls, hopping defects or a change of phase. Axis 3 is c, from a cation to the anion that it bonds along c, and the tensors are averaged about it. d33f = e33/C33 and e31f = e31 − e33·C13/C33 are a clamped film's, kt² = e33²/(e33² + ε₀·ε33·C33), and the sound speed is the longitudinal one at open circuit. The effective polar frequency is that at which one vibration with all the Born charges' strength would give the ions' part of the permittivity. The shifts are means along axis 3, for a field or a strain along it, and linearity is tested only there. Coordinations are Hoppe's effective ones.", "known_errors": ["Mean errors of r²SCAN+rVV10 against measurements at room temperature, with marks that were set beforehand: undoped wurtzites' stiffness, 5% on 15 values (mark 10%); undoped wurtzites' piezoelectric constants, 17% on 6 values (mark 20%); undoped wurtzites' static permittivity, 8% on 5 values (mark 15%); AlScN's stiffness, 5% on 14 values (mark 10%) and 8% on 6 changes with doping (mark 50%); AlScN's piezoelectric constants e, 10% on 11 values (mark 20%) and 22% on 2 changes with doping (mark 50%); AlScN's piezoelectric constants d, 13% on 7 values (mark 30%); d33 in wurtzite alloys other than AlScN, 57% on 4 values (mark 30%), which misses; their gain in d33, 37% on 6 changes with doping (mark 50%); AlN alloys' coupling, 36% on 7 values (mark 30%) and 65% on 2 changes with doping (mark 50%), which misses; AlN alloys' sound speed, 6% on 5 values (mark 7%) and 20% on 3 changes with doping (mark 50%); AlN alloys' static permittivity, 19% on 8 values (mark 20%); wurtzites' optical permittivity, 12% on 11 values (mark 10%) and 37% on 5 changes with doping (mark 50%), which misses.", "For AlN and its alloys alone, the sizes were off by these amounts: static permittivity −35 to +15% (9 values); constants e −13 to +24% (14 values); constants d −22 to +28% (9 values); coupling −4 to +94% (7 values); stiffness −16 to +14% (19 values); optical permittivity −6 to −3% (3 values).", "Most alloys' measured values are films' or resonators', and laboratories differ by up to about half, so that error may not all be the method's. Strained films, GaN's piezoelectric constants and hosts other than AlN, GaN and ZnO weren't checked against measurements.", "Against denser k-meshes, in three alloys, the semilocal permittivities, stiffnesses and e33 moved by 0.2% at most, and the shears' e by under 2%.", "In 8 polar cells VASP, along our DFT code's patterns of shifts, differed on average by 12.6% in the ions' part of ε33, 1.2% in e33 and 0.3% in C33.", "In 12 nitride alloys, the standard deviation between two or three quasi-random arrangements was 0 to 8% in e33, 1 to 12% in d33f and 0 to 5% in ε33."], "phases": {"wurtzite": {"static_permittivity_33": {"r²SCAN+rVV10": 10.22, "r²SCAN": 10.24, "PBEsol": 10.97, "LDA": 10.73, "HSE06": 10.18}, "static_permittivity_11": {"r²SCAN+rVV10": 8.52, "r²SCAN": 8.55, "PBEsol": 9.07, "LDA": 8.88, "HSE06": 8.45}, "optical_permittivity_33": {"r²SCAN+rVV10": 4.7, "r²SCAN": 4.68, "PBEsol": 5.14, "LDA": 5.05, "HSE06": 4.56}, "optical_permittivity_11": {"r²SCAN+rVV10": 4.5, "r²SCAN": 4.48, "PBEsol": 4.89, "LDA": 4.82, "HSE06": 4.37}, "e33_C_per_m2": {"r²SCAN+rVV10": 1.69, "r²SCAN": 1.63, "PBEsol": 1.77, "LDA": 1.86, "HSE06": 1.69}, "e31_C_per_m2": {"r²SCAN+rVV10": -0.59, "r²SCAN": -0.56, "PBEsol": -0.62, "LDA": -0.65, "HSE06": -0.58}, "e15_C_per_m2": {"r²SCAN+rVV10": -0.33, "r²SCAN": -0.32, "PBEsol": -0.35, "LDA": -0.37, "HSE06": -0.33}, "d33_pm_per_V": {"r²SCAN+rVV10": 8.1, "r²SCAN": 7.7, "PBEsol": 9.6, "LDA": 9.8, "HSE06": 8.2}, "d31_pm_per_V": {"r²SCAN+rVV10": -3.2, "r²SCAN": -3.1, "PBEsol": -3.8, "LDA": -3.9, "HSE06": -3.2}, "d15_pm_per_V": {"r²SCAN+rVV10": -3.2, "r²SCAN": -3.0, "PBEsol": -3.7, "LDA": -3.8, "HSE06": -3.1}, "d33f_pm_per_V": {"r²SCAN+rVV10": 5.59, "r²SCAN": 5.39, "PBEsol": 6.4, "LDA": 6.46, "HSE06": 5.67}, "e31f_C_per_m2": {"r²SCAN+rVV10": -1.24, "r²SCAN": -1.18, "PBEsol": -1.36, "LDA": -1.44, "HSE06": -1.25}, "thickness_coupling_kt2_percent": {"r²SCAN+rVV10": 9.4, "r²SCAN": 8.8, "PBEsol": 10.4, "LDA": 11.2, "HSE06": 9.6}, "C33_GPa": {"r²SCAN+rVV10": 302, "r²SCAN": 302, "PBEsol": 276, "LDA": 287, "HSE06": 299}, "C11_GPa": {"r²SCAN+rVV10": 341, "r²SCAN": 340, "PBEsol": 318, "LDA": 333, "HSE06": 341}, "C12_GPa": {"r²SCAN+rVV10": 136, "r²SCAN": 133, "PBEsol": 131, "LDA": 139, "HSE06": 135}, "C13_GPa": {"r²SCAN+rVV10": 117, "r²SCAN": 115, "PBEsol": 115, "LDA": 123, "HSE06": 118}, "C44_GPa": {"r²SCAN+rVV10": 104, "r²SCAN": 105, "PBEsol": 95, "LDA": 99, "HSE06": 105}, "sound_speed_along_c_km_per_s": {"r²SCAN+rVV10": 9.54, "r²SCAN": 9.53, "PBEsol": 9.21, "LDA": 9.31, "HSE06": 9.51}, "gap_eV": {"r²SCAN+rVV10": 2.86, "r²SCAN": 2.88, "PBEsol": 2.47, "LDA": 2.44, "HSE06": 3.83}, "lattice_constants_A": {"r²SCAN+rVV10": [3.177, 5.033], "r²SCAN": [3.181, 5.041], "PBEsol": [3.185, 5.037], "LDA": [3.16, 4.994], "HSE06": [3.179, 5.029]}, "what_explains_them_in_r²SCAN+rVV10": {"c_over_a": 1.584, "mean_u": 0.3842, "least_and_most_buckling_of_a_column_A": [0.39, 0.66], "volume_per_cation_site_A3": 21.99, "density_g_per_cm3": 3.662, "by_element": {"Al": {"coordination": 3.9, "bond_A": 1.898, "bader_charge_e": 2.49, "born_charge_11_33_e": [2.57, 2.72], "shift_against_N_pm_per_MV_per_cm": 0.23, "shift_against_N_pm_per_percent_of_strain": 0.87}, "Ca": {"coordination": 4.1, "bond_A": 2.241, "bader_charge_e": 1.43, "born_charge_11_33_e": [2.2, 2.25], "shift_against_N_pm_per_MV_per_cm": 0.29, "shift_against_N_pm_per_percent_of_strain": 2.74}, "Ta": {"coordination": 3.9, "bond_A": 1.936, "bader_charge_e": 2.5, "born_charge_11_33_e": [3.64, 4.15], "shift_against_N_pm_per_MV_per_cm": 0.31, "shift_against_N_pm_per_percent_of_strain": 2.13}, "N": {"coordination": 3.8, "bond_A": 1.906, "bader_charge_e": -2.41, "born_charge_11_33_e": [-2.58, -2.74]}}, "largest_shear_stress_that_the_held_shape_leaves_GPa": 0.6, "effective_polar_frequency_11_33_per_cm": [630, 568], "ions'_part_of_the_permittivity_33": {"linear": 5.53, "between fields of ±1 MV/cm": 5.52}, "with_the_ions_clamped": {"e33_C_per_m2": -0.46, "C33_GPa": 426}, "ions'_part_of_e33_C_per_m2": {"linear": 2.15, "between strains of ±0.5%": 2.15}}}}, "changes": {"from": "AlN, stress-free", "the wurtzite phase's static permittivity along c": {"r²SCAN+rVV10": 1.07, "r²SCAN": 1.07, "PBEsol": 1.18, "LDA": 1.2, "HSE06": 1.03, "methods_agree_on_the_sign": "yes"}, "the wurtzite phase's e33, in C/m²": {"r²SCAN+rVV10": 0.18, "r²SCAN": 0.17, "PBEsol": 0.18, "LDA": 0.22, "HSE06": 0.16, "methods_agree_on_the_sign": "yes"}, "the wurtzite phase's d33 with its plane clamped, in pm/V": {"r²SCAN+rVV10": 1.67, "r²SCAN": 1.58, "PBEsol": 1.92, "LDA": 2.03, "HSE06": 1.65, "methods_agree_on_the_sign": "yes"}, "the wurtzite phase's thickness coupling kt², in %": {"r²SCAN+rVV10": 2.6, "r²SCAN": 2.4, "PBEsol": 2.8, "LDA": 3.3, "HSE06": 2.5, "methods_agree_on_the_sign": "yes"}, "the wurtzite phase's C33, in GPa": {"r²SCAN+rVV10": -82, "r²SCAN": -82, "PBEsol": -78, "LDA": -84, "HSE06": -82, "methods_agree_on_the_sign": "yes"}}, "r²SCAN+rVV10_structure_of_the_wurtzite_phase": {"cell_A": [[9.53, 0.0, 0.0], [0.0, 11.005, 0.0], [0.0, 0.0, 10.065]], "fractional_positions": {"Al": "0.9990 0.0026 0.0013; 0.1651 0.2489 0.9987; 0.0002 0.1610 0.2485; 0.1596 0.4151 0.2472; 0.9960 0.9990 0.4996; 0.1586 0.2529 0.4943; 0.0000 0.1665 0.7490; 0.1574 0.4130 0.7563; 0.0024 0.5024 0.9968; 0.1594 0.7537 0.0060; 0.0098 0.6664 0.2517; 0.1641 0.9182 0.2504; 0.9945 0.4970 0.5085; 0.1590 0.7558 0.4936; 0.9942 0.6653 0.7508; 0.1602 0.9224 0.7582; 0.3323 0.0019 0.9992; 0.5019 0.2482 0.0046; 0.3311 0.1747 0.2463; 0.5032 0.4098 0.2503; 0.5077 0.2445 0.4915; 0.3326 0.1597 0.7531; 0.3321 0.4950 0.0138; 0.5017 0.7545 0.9986; 0.3271 0.6717 0.2547; 0.5013 0.9227 0.2494; 0.5029 0.7568 0.4983; 0.5028 0.9231 0.7563; 0.6688 0.0011 0.0000; 0.8330 0.2437 0.9957; 0.6704 0.1584 0.2485; 0.6742 0.9967 0.4996; 0.8332 0.2461 0.5061; 0.6655 0.1581 0.7473; 0.8347 0.4159 0.7472; 0.6655 0.5006 0.9942; 0.8373 0.7541 0.9951; 0.8372 0.9228 0.2517; 0.6767 0.4948 0.5109; 0.8399 0.7529 0.5030; 0.6757 0.6706 0.7526; 0.8362 0.9184 0.7510", "Ca": "0.3353 0.0072 0.4951; 0.4967 0.4054 0.7453; 0.3302 0.4916 0.4788; 0.8406 0.4089 0.2527", "Ta": "0.3274 0.6759 0.7496; 0.6656 0.6741 0.2484", "N": "0.0018 0.9972 0.1884; 0.1618 0.2497 0.1853; 0.9966 0.1618 0.4412; 0.1290 0.4068 0.4281; 0.9990 0.0013 0.6917; 0.1673 0.2500 0.6905; 0.0024 0.1653 0.9368; 0.1685 0.4157 0.9438; 0.0225 0.5161 0.1771; 0.1682 0.7538 0.1914; 0.9975 0.6629 0.4430; 0.1410 0.9100 0.4328; 0.0010 0.5011 0.6999; 0.1547 0.7569 0.6909; 0.9996 0.6702 0.9383; 0.1631 0.9162 0.9475; 0.3330 0.0028 0.1957; 0.5059 0.2451 0.1915; 0.3304 0.2014 0.4270; 0.5358 0.4054 0.4352; 0.3297 0.9918 0.7203; 0.4982 0.2145 0.6759; 0.3338 0.1688 0.9446; 0.4982 0.4168 0.9683; 0.3340 0.5007 0.2079; 0.4919 0.7545 0.1875; 0.3332 0.6944 0.4408; 0.5290 0.9074 0.4305; 0.3044 0.5161 0.7036; 0.5079 0.7532 0.6914; 0.3314 0.6685 0.9474; 0.5020 0.9168 0.9458; 0.6680 0.9935 0.1874; 0.8341 0.2204 0.1785; 0.6738 0.1587 0.4382; 0.8350 0.4118 0.4752; 0.6708 0.9930 0.6916; 0.8312 0.2456 0.6975; 0.6636 0.1644 0.9371; 0.8332 0.4158 0.9454; 0.6495 0.5154 0.1841; 0.8409 0.7533 0.1889; 0.6702 0.6642 0.4428; 0.8353 0.9138 0.4406; 0.6845 0.5145 0.6955; 0.8363 0.7541 0.6920; 0.6678 0.6718 0.9449; 0.8346 0.9181 0.9410"}}, "run_times": ["one phase's search with PET-MAD, and its r²SCAN+rVV10 relaxations in our DFT code, 2 runs (96 atoms): 129 to 143 s each on 8 vCPUs (AMD EPYC).", "r²SCAN+rVV10 relaxations and responses to fields and strains, for 1 phase, in our DFT code (96 atoms): 680 s on 16 vCPUs (AMD EPYC).", "the phases relaxed again in r²SCAN, in our DFT code, with steps from PET-MAD (96 atoms): 30 s on 8 vCPUs (AMD EPYC).", "r²SCAN relaxations and responses to fields and strains, for 1 phase, in our DFT code (96 atoms): 519 s on 16 vCPUs (AMD EPYC).", "the phases relaxed again in PBEsol, in our DFT code, with steps from PET-MAD (96 atoms): 25 s on 8 vCPUs (AMD EPYC).", "PBEsol relaxations and responses to fields and strains, for 1 phase, in our DFT code (96 atoms): 290 s on 16 vCPUs (AMD EPYC).", "the phases relaxed again in LDA, in our DFT code, with steps from PET-MAD (96 atoms): 29 s on 8 vCPUs (AMD EPYC).", "LDA relaxations and responses to fields and strains, for 1 phase, in our DFT code (96 atoms): 256 s on 16 vCPUs (AMD EPYC).", "HSE06 relaxations and responses to fields and strains, for 1 phase, in our DFT code (96 atoms): 120 s on one H200."]}